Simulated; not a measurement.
{"film": "amorphous In–Ga oxide (In:Ga = 1:2)", "defect": "an oxygen vacancy", "method": "Plane-wave PAW DFT in VASP 6.6.1, with the potentials In_d, Ga_d_GW, Zn, O and H, at 450 eV, in a periodic amorphous cell of about 72 metal atoms, made self-consistent at the one k-point (¼, ¼, ¼). Each run begins with a rough one in PBEsol, which in a charged cell gives a BRMIX warning, as it starts from neutral atoms. Every run is a single point at a structure that r²SCAN relaxed in our DFT code, in a cell that a learned potential had quenched. A defect's structure is a minimum from a search about one site. It needn't be the lowest there, nor its charge the stable one. The cell has one defect for about 100 O, and a uniform background cancels any charge. Its O are matched to the perfect film's by the least movement, which also names any vacant site, and a distance from the defect is from the nearest of that site and its H. r²SCAN and LAK are meta-GGAs, and HSE06 is a screened hybrid. A quadrupole coupling, as NMR sees it, is C_Q = eQV_zz/h, where V_zz is the largest principal value in size of the electric field gradient at the nucleus, with the atoms at rest and no spin. η is that tensor's asymmetry, from 0 to 1, and near 1 the sign of C_Q means little. Q is 2.85783 for ²H, −25.58 for ¹⁷O, 772 for ¹¹⁵In, 107 for ⁷¹Ga and 122 for ⁶⁷Zn, in mb (Pyykkö, Mol. Phys. 116, 1328, 2018), the last good to 8%. The cores are frozen, so their polarisation is left out. The atoms described are any H, any hydroxyl's O, the nearest metal to any H on metal and, where electrons are trapped, the nearby metal or pair of metals whose spheres gain most s electrons in r²SCAN. Beside an H, those must also match the metals that hold the electrons in our DFT code. If that leaves no O or no metal, the most changed one is added, which is that within 4 Å whose 1s level the defect moves most, up or down. In, Ga and Zn count as bonded to O within 2.65, 2.35 and 2.5 Å, and to H within 2.45, 2.2 and 2.25, and H to O within 1.3.", "film's_making": "The film is modelled by 8 cubic, periodic and stoichiometric cells of 180 atoms, with no surface and no hydrogen of their own. A learned potential cooled each from a melt, at 10 K/ps from 1,900 to 700 K, at no pressure. r²SCAN relaxed the cells to zero pressure, though a cube keeps a shear stress of about 1 GPa, and aged them: it put a vacancy (neutral, and +2) or a proton at each O, or a hydride beside each metal atom, relaxed, undid that and relaxed again, and kept any form that was over 0.04 eV lower with no O–O or metal–metal bond. A wider search can still find lower ones. A sputtered or ALD film isn't made so, and its structure may differ.", "known_errors": "Against PySCF's r²SCAN with all electrons in 11 small molecules, the gradients at In, Ga and Zn were on average 10 to 12% too small with the usual potentials, and 2 to 4% with semicore ones, which free the next s and p shells. With either they were about 4% too small at O, and 3% too large at H. In four cells of amorphous InGaZnO₄, semicore potentials raised In's by 10%, Ga's by 9% and Zn's by 4%. No value here is corrected for that. In five defects' cells with the usual potentials, a cutoff of 600 eV or four k-points moved an element's in r²SCAN by under 1% on average. No larger cell was tried, and no second code has repeated a film.", "lab_check": "Against seven measured couplings of Zn, Ga and O in crystalline oxides and hydroxides, r²SCAN's median miss was 20%, which misses our bar of 15%, LAK's 20% and HSE06's 18%. r²SCAN's were 20 to 26% too small at three Ga, 43% at the one Zn, and up to 17% too large at three O. With semicore potentials, which we tried afterwards, its median miss was 18%. We found none at In or H, or in a film.", "series": "Quadrupole couplings: oxygen vacancies in amorphous In–Ga oxide (In:Ga = 1:2)", "cell": {"name": "cell 8, site 72", "atoms_with_no_defect": "In24 Ga48 O108", "side_Å": 13.18, "film's_density_g/cm³": 5.82}, "charge": "0", "metals_about_the_vacant_site_in_the_perfect_film": "InGa2", "atoms_within_4_Å_of_the_defect_or_described_below,_by_their_numbers_in_this_cell,_xyz_in_Å": "the vacant site: 0.00 0.00 0.00; In 5: 0.42 1.38 -0.69; Ga 42: 0.14 -1.31 -1.10; O 165: 0.17 1.56 1.44; Ga 69: -0.96 0.31 2.15; O 117: -1.90 -1.19 -1.46; O 175: 1.89 -1.90 -0.35; O 89: -1.72 1.98 -1.34; O 163: -1.44 -1.52 2.22; O 167: -0.29 -3.13 -0.31; Ga 25: -2.24 0.45 -2.21; O 120: -2.60 1.08 1.87; O 80: 0.49 -1.73 -2.90; O 162: 2.24 2.61 -0.24; O 140: 0.88 2.01 -2.78; Ga 40: -1.55 -3.09 1.21; Ga 53: 3.54 -1.20 -0.82; O 159: -0.16 0.14 3.86; O 118: 3.84 0.16 0.43; Ga 32: 1.64 -3.52 0.52", "nuclei": [{"nucleus": "¹⁷O of atom 140", "is": "the most changed O within 4 Å", "neighbours_(and_how_many_O_each_metal_has)": "Ga at 1.84 Å (4 O), In at 2.03 Å (4 O), In at 2.23 Å (4 O)", "from_the_defect_Å": 3.54, "in_the_perfect_film": "Ga at 1.86 Å (4 O), In at 2.06 Å (4 O), In at 2.14 Å (5 O)", "moved_from_there_Å": 0.13, "in_the_perfect_film_in_r²SCAN": {"C_Q_MHz": 6.09, "η": 0.19}, "C_Q_MHz": {"r²SCAN": 6.16, "LAK": 5.67, "HSE06": 6.44}, "η": {"r²SCAN": 0.42, "LAK": 0.44, "HSE06": 0.43}}, {"nucleus": "¹¹⁵In of atom 5", "is": "a metal with a share of the trapped electrons", "neighbours": "O at 2.15, 2.23, 2.25 and 2.31 Å; nearest metal Ga at 2.74 Å", "from_the_defect_Å": 1.59, "in_the_perfect_film": "O at 2.11, 2.13, 2.14, 2.16 and 2.18 Å; nearest metal Ga at 3.10 Å", "moved_from_there_Å": 0.68, "s_electrons_gained_in_r²SCAN": 0.14, "in_the_perfect_film_in_r²SCAN": {"C_Q_MHz": 261, "η": 0.54}, "C_Q_MHz": {"r²SCAN": 234, "LAK": 237, "HSE06": 248}, "η": {"r²SCAN": 0.42, "LAK": 0.47, "HSE06": 0.44}}, {"nucleus": "⁷¹Ga of atom 42", "is": "a metal with a share of the trapped electrons", "neighbours": "O at 1.88, 1.99, 2.03 and 2.08 Å; nearest metal In at 2.74 Å", "from_the_defect_Å": 1.72, "in_the_perfect_film": "O at 1.85, 1.87, 1.93, 1.96 and 2.04 Å; nearest metal Ga at 3.05 Å", "moved_from_there_Å": 0.24, "s_electrons_gained_in_r²SCAN": 0.09, "in_the_perfect_film_in_r²SCAN": {"C_Q_MHz": -12.4, "η": 0.47}, "C_Q_MHz": {"r²SCAN": -14.4, "LAK": -16.2, "HSE06": -14.9}, "η": {"r²SCAN": 0.68, "LAK": 0.6, "HSE06": 0.68}}], "other_atoms_within_4_Å": {"columns": "the atom (and its neighbours), its distance from the defect in Å, C_Q in MHz in the perfect film in r²SCAN, the same here in r²SCAN, LAK and HSE06, and η here in r²SCAN", "rows": ["O 165 (InGa2, was In2Ga2) 2.13 -2.82 6.10 5.70 6.33 0.25", "Ga 69 (4 O, was 5 O) 2.37 12.4 30.4 30.4 31.5 0.24", "O 117 (Ga3) 2.68 4.82 4.44 4.07 4.69 0.38", "O 175 (Ga3) 2.70 5.39 5.01 4.60 5.25 0.28", "O 89 (In2Ga) 2.94 5.84 5.69 5.33 5.95 0.19", "O 163 (InGa2) 3.05 4.51 5.83 5.52 6.00 0.56", "O 167 (Ga4) 3.16 2.71 -2.61 -2.54 -2.66 0.92", "Ga 25 (4 O) 3.18 -12.1 -10.9 -10.8 -11.4 0.38", "O 120 (InGa2) 3.38 4.69 4.90 4.51 5.14 0.40", "O 80 (InGa2) 3.42 4.87 4.61 4.28 4.88 0.14", "O 162 (InGa2) 3.45 5.49 5.37 5.01 5.62 0.18", "Ga 40 (4 O) 3.67 22.1 14.2 14.2 15.0 0.88", "Ga 53 (4 O) 3.83 -8.3 -10.0 -10.2 -10.3 0.70", "O 159 (InGa3, was InGa2) 3.87 3.65 2.63 2.51 2.70 0.41", "O 118 (Ga3) 3.87 6.72 6.66 6.24 6.86 0.23", "Ga 32 (5 O) 3.91 19.1 16.8 17.1 17.5 0.54"]}, "run_times": ["r²SCAN ground state, with core levels and field gradients, in VASP, 2 runs (179 to 180 atoms): 744 to 852 s each on 16 vCPUs (AMD EPYC).", "LAK ground state, with core levels and field gradients, in VASP (179 atoms): 936 s on 16 vCPUs (AMD EPYC).", "HSE06 ground state, with core levels and field gradients, in VASP (179 atoms): 3,775 s on 16 vCPUs (Intel Xeon)."]}